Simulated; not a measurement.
{"material": "amorphous Si₉₅Sc₅ oxynitride with 23% N", "family": "silicate, aluminate and oxynitride glasses", "design": {"Al": 0, "Mg": 0, "Sr": 0, "La": 0, "Y": 0, "Sc": 5, "Ta": 0, "Ti": 0, "nitrogen": 23}, "nominal_atomic_percent": {"Si": 34.28, "Sc": 1.8, "O": 49.22, "N": 14.7}, "method": "A learned potential (a NEP fitted to r²SCAN) cooled 16 melts of about 400 atoms from 4229 K at 7 K/ps in LAMMPS. Anions were kept from pairing in the melts, and any percentage of N in the name is of the anions. The densities and neighbours are the potential's, at 300 K, over the 16 that stayed amorphous. The mean coordination counts the anions around a cation, which lie within 2.75 Å of Sc and 2.1 Å of Si, or 0.1 Å more for nitrogen. The neighbours are counted in the same way. The rest are means over small cells, which the potential quenched faster. r²SCAN in the DFT code relaxed the atoms without spin, in a cell whose volume the potential had set, and HSE06 was run on the result. A gap lies between a cell's highest filled and lowest empty levels at Γ, so tail and defect states count. The formation energy is from the elements' crystals and O₂ and N₂ molecules, with no correction. The quench is many orders of magnitude faster than any real melt's, and the glass has no hydrogen or pores, so a deposited film may be denser or lighter. This composition may crystallise, unmix or lose nitrogen when it is really melted.", "check_against_measurements": {"summary": "This method's density was compared with 56 measurements on bulk silicate, aluminate and oxynitride glasses, of which 23 were new after the potential's last refit. It was 4% low on average and 11% low at worst, in the only glass with Ta, and a change between two glasses was off by 3.7% (root mean square). Only one glass had Ti, and every one with nitrogen also had Mg, Sr, Sc, Y or La. The number density is the same quantity over the known mean mass, so it has the same errors. No deposited film was compared, and nor was any gap, formation energy or coordination number.", "properties": {"density": {"bar": "met", "least_change_taken_as_resolved": "8%"}, "number density": {"bar": "met", "least_change_taken_as_resolved": "8%"}}}, "density_g_per_cm3": {"mean": 2.532, "standard_error": 0.009}, "atoms_per_nm3": {"mean": 74.844, "standard_error": 0.269}, "mean_coordination": {"mean": 4.059, "standard_error": 0.003}, "formation_energy_ev_per_atom": {"mean": -2.43, "standard_error": 0.007}, "r2scan_gap_ev": {"mean": 3.395, "standard_error": 0.315}, "hse06_gap_ev": {"mean": 4.531, "standard_error": 0.291}, "each_glass_density_g_per_cm3": [2.493, 2.592, 2.494, 2.522, 2.563, 2.558, 2.487, 2.543, 2.543, 2.579, 2.51, 2.555, 2.566, 2.496, 2.535, 2.47], "neighbours": {"Sc": {"O": {"number": 3.791, "distance_angstrom": 2.183}, "N": {"number": 1.391, "distance_angstrom": 2.193}}, "Si": {"O": {"number": 2.789, "distance_angstrom": 1.634}, "N": {"number": 1.211, "distance_angstrom": 1.736}}}, "small_cells": {"asked": 6, "relaxed": 6, "with_hse06": 6, "whose_relaxation_ended_early": 0, "with_crystalline_order": 0}, "run_times": ["a learned potential's quench at 7 K/ps in LAMMPS, 4 melts to a run, 4 runs (399 to 402 atoms): 4,401 to 5,748 s each on 4 vCPUs (AMD EPYC).", "a learned potential's quench of 6 small cells in LAMMPS (80 atoms): 212 s on 4 vCPUs (AMD EPYC).", "r²SCAN relaxation, 6 runs (78 to 80 atoms): 26 to 52 s each on 16 vCPUs (Intel Xeon).", "r²SCAN single point, 6 runs (78 to 80 atoms): 6 to 13 s each on 16 vCPUs (Intel Xeon).", "HSE06 single point, 6 runs (78 to 80 atoms): 13 to 38 s each on 16 vCPUs (Intel Xeon)."]}